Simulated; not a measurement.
{"formula": "TaCrP", "space_group": "P-62m", "property": "electric field gradients and quadrupole couplings", "method": {"name": "r²SCAN", "program": "dft", "known_error": "In our tests on 74 crystals, none a known magnet or with a U, 83 quadrupole couplings lay typically 10% from the measured ones, but small ones can be far off, and in four salts with nearly degenerate d orbitals Fe's Mössbauer splittings were mostly 1.6 to 3 times too large."}, "notes": ["The gradients are for atoms at rest. Vzz is the tensor's principal value of largest size. A coupling is the size of eQVzz/h, for the isotope's tabulated quadrupole moment Q (Stone, IAEA, INDC(NDS)-0833, 2021). A site's number counts its element's sites in the structure's order.", "Spin–orbit coupling is left out, which can move the gradients at and beside Ta. In our tests it moved some heavy elements' by next to nothing, and Bi's in Bi₂Se₃ by over half.", "The remaining notes are on the crystal's structure and ground state.", "r²SCAN puts the magnetic metals Cr, Fe and Co too low in energy beside many of their compounds, so one that has been made can seem unstable, most of all where that element is among its competing phases.", "r²SCAN can give a metal moments that are too large, or that the real one lacks, and can choose the wrong order."], "caution": "Some of these results are doubtful; see the notes after them.", "values": {"sites": {"Ta": {"Vzz_1e21_V_per_m2": -13.1, "asymmetry": 0.58, "isotope": "181Ta", "quadrupole_coupling_size_MHz": 1002, "highest_NQR_line_MHz": 207}, "Cr": {"Vzz_1e21_V_per_m2": -1.01, "asymmetry": 0.29, "Vzz_axis": "along c", "isotope": "53Cr", "quadrupole_coupling_size_MHz": 3.65, "highest_NQR_line_MHz": 1.85}, "P1": {"Vzz_1e21_V_per_m2": -2.46, "asymmetry": 0.07}, "P2": {"Vzz_1e21_V_per_m2": -0.79, "asymmetry": 0.5}}}, "structure": {"cell": {"a": 6.333, "c": 3.474}, "sites": [["Ta", "3f", 0.4107, 0, 0], ["Cr", "3g", 0.7535, 0, 0.5], ["P", "1a", 0, 0, 0], ["P", "2d", "1/3", "2/3", 0.5]], "relaxed_in": "r²SCAN", "starting_structure": "a calculated one from the Open Quantum Materials Database"}, "ground_state": {"method": "r²SCAN", "program": "dft", "energy_above_hull_meV_per_atom": 24, "magnetic_order": "antiferromagnetic"}, "notes_on_the_results": {"notes": ["By Löwdin's projections, Cr's d orbitals hold 5.34 electrons, and dxy + dx²−y² − (dxz + dyz)/2 − dz² is −0.09, with z along the axis of Vzz. These counts move charge from anions to cations, so they compare only between sites with like neighbours, and to about 0.03 electron. A positive imbalance makes Vzz more positive, but uneven p orbitals, which aren't counted, often outweigh it.", "At Ta, P1 and P2, a coarser mesh of k-points may change the gradient by up to a quarter, or by 0.04 × 10²¹ V/m² where it is small.", "The gradients are those of the magnetic state, whose order, uneven filling of the orbitals or slight distortion can give a site a gradient or an asymmetry that the structure's symmetry forbids. Where it makes a site's atoms differ, the largest is given. Vzz runs from −1.01 to −0.80 at Cr and from −13.1 to −12.5 at Ta. An NQR line leaves out the hyperfine field of that order, which would split it.", "The remaining notes are on the crystal's structure and ground state.", "The crystal lies 24 meV per atom above another structure of this formula, one from the Materials Project in space group Pnma.", "In its magnetic order, a distortion strains the crystal by up to 0.2% and shifts atoms by up to 0.02 Å, which is averaged out in the structure that is given."]}, "run_times": {"this_property": ["r²SCAN single point with electric field gradients, 2 runs (18 atoms, spin-polarised): 1.8 min (728 k-points) and 2.4 min (336 k-points) on 16 vCPUs.", "r²SCAN single point (18 atoms, 336 k-points, spin-polarised): 84 s on 16 vCPUs (AMD EPYC).", "Together these used 89 vCPU-minutes."]}}